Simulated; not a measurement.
{"formula": "Cs4CaU3O12", "space_group": "Im-3m", "property": "effective masses", "method": {"name": "r²SCAN without spin–orbit coupling or phonons, as the bare bands' conductivity masses, averaged over each edge's carriers at 300 K", "program": "The DFT code and BoltzTraP2 26.3.1"}, "notes": ["The distance to the next band is the least at one k-point, among the states within 0.1 eV of the edge.", "A density-of-states mass gives the effective density of states at 300 K, and can lie under the conductivity mass where a band isn't parabolic.", "The calculated cell is nearly 4 copies of a smaller one. That folds the bands, so the next band can be the same one, brought from another wavevector.", "In reality an actinide's 5f bands are much changed by spin–orbit coupling and by correlation, which are left out, so the figures for any edge that is made of them are only a rough guide.", "The remaining notes are on the crystal's structure and ground state.", "Where empty 5f levels set the gap, that in r²SCAN can be far narrower than a hybrid functional's, and we haven't tested it against measurement.", "With spin–orbit coupling a gap in r²SCAN is usually too narrow, so it needn't be nearer the real one than the gap without."], "caution": "Some of these results are doubtful; see the notes after them.", "structure": {"cell": {"a": 8.823}, "sites": [["Cs", "8c", 0.25, 0.25, 0.25], ["Ca", "2a", 0, 0, 0], ["U", "6b", 0, 0.5, 0.5], ["O", "12d", 0.25, 0, 0.5], ["O", "12e", 0.2793, 0, 0]], "relaxed_in": "r²SCAN", "starting_structure": "a calculated one from the Alexandria database"}, "values": {"electron_mass_mₑ": 46, "electron_density_of_states_mass_mₑ": 28, "effective_density_of_conduction_states_at_300_K_per_cm3": 3.8e+21, "distance_to_the_next_conduction_band_eV": 0.0, "hole_mass_mₑ": 2.2, "hole_density_of_states_mass_mₑ": 3.9, "effective_density_of_valence_states_at_300_K_per_cm3": 1.9e+20, "distance_to_the_next_valence_band_eV": 0.0}, "ground_state": {"method": "r²SCAN", "program": "dft", "energy_above_hull_meV_per_atom": 37, "magnetic_order": "none"}, "notes_on_the_results": {"notes": ["Three bands meet at the conduction bottom, to within 5 meV.", "Three bands meet at the valence top, to within 5 meV."], "on_the_method": {"known_error": "We have no test on bands as narrow as its electrons', whose masses depend strongly on the functional, and whose real carriers often hop as small polarons."}}, "run_times": {"this_property": ["r²SCAN single point with band energies, 2 runs (20 atoms, 3×3×3 k-mesh): 19 s (bands at 16 k-points) and 24 s (bands at 31 k-points) on 4 vCPUs (Intel Xeon).", "r²SCAN single point with band energies, 3 runs (20 atoms, 3×3×3 k-mesh): from 9 s (bands at 71 k-points) to 32 s (bands at 320 k-points) on 16 vCPUs (Intel Xeon), summing to 69 s.", "BoltzTraP2, band interpolation and Boltzmann transport (20 atoms, 12 bands, 78 irreducible k-points): 11 s on 4 vCPUs (AMD EPYC).", "Together these used 22 vCPU-minutes."]}}